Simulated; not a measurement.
{"formula": "NiPdCu4", "space_group": "P4/mmm", "property": "plasma frequency and Fermi velocity", "method": {"name": "r²SCAN", "program": "The DFT code and BoltzTraP2 26.3.1", "known_error": "In our tests on 28 metals, its plasma frequencies missed the measured ones by 13% in the median and were mostly too high, most of all in the magnets Fe and FeSn, at 1.7 and 2.6 times the measured."}, "notes": ["BoltzTraP2 interpolated the bands from 270 irreducible k-points. The sums over the Fermi surface are at 300 K, without spin–orbit coupling. The plasma frequency is Drude's, unscreened. All electrons are taken to have one mean free path λ, which isn't calculated. Correlations that make electrons heavier are left out."], "values": {"plasma_frequency_eV": 5.96, "rms_fermi_velocity_1e5_m_per_s": 6.89, "resistivity_times_mean_free_path_1e-16_ohm_m2": 9.8, "lowest_plasma_frequency_eV": 5.86, "highest_plasma_frequency_eV": 6.01, "resistivity_times_mean_free_path_along_best_axis_1e-16_ohm_m2": 9.39, "resistivity_times_mean_free_path_along_worst_axis_1e-16_ohm_m2": 10.7}, "structure": {"cell": {"a": 2.843, "c": 8.797}, "sites": [["Ni", "1a", 0, 0, 0], ["Pd", "1d", 0.5, 0.5, 0.5], ["Cu", "2g", 0, 0, 0.3137], ["Cu", "2h", 0.5, 0.5, 0.1551]], "relaxed_in": "r²SCAN", "starting_structure": "a calculated one from the Alexandria database"}, "ground_state": {"method": "r²SCAN", "program": "dft", "energy_above_hull_meV_per_atom": 60, "magnetic_order": "none"}, "notes_on_the_results": {"notes": ["The plasma frequency is 6.01 eV in the ab plane and 5.86 along c, with a root mean square of 5.96. On their own k-mesh, these sums have 0.34 states per eV and atom at the Fermi level.", "The resistivity times λ is 9.39 × 10⁻¹⁶ Ω m² in the ab plane and 10.7 along c, with a harmonic mean of 9.80."]}, "run_times": {"this_property": ["r²SCAN single point with band energies, 3 runs (6 atoms, 588 k-points): from 10 s (bands at 112 k-points) to 19 s (bands at 320 k-points) on 4 vCPUs (AMD EPYC), summing to 45 s.", "BoltzTraP2, band interpolation and Boltzmann transport, 2 runs (6 atoms, 7 bands): 13 s (270 irreducible k-points) and 15 s (112 irreducible k-points) on 4 vCPUs (AMD EPYC).", "Together these used 4.9 vCPU-minutes."]}}